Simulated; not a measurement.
{"formula": "MgBeSe2", "space_group": "Cm", "property": "electric field gradients and quadrupole couplings", "method": {"name": "r²SCAN", "program": "dft", "known_error": "In our tests on 74 crystals, 83 quadrupole couplings of various elements lay typically 10% from the measured ones, and within 25% four times in five, though small ones can be far off."}, "notes": ["The gradients are for atoms at rest. Vzz is the tensor's principal value of largest size. A coupling is the size of eQVzz/h, for the isotope's tabulated quadrupole moment Q (Stone, IAEA, INDC(NDS)-0833, 2021). A site's number counts its element's sites in the structure's order.", "The remaining notes are on the crystal's structure and ground state.", "The gap in r²SCAN is typically 20 to 30% too narrow, by our tests."], "caution": "Some of these results are doubtful; see the notes after them.", "values": {"sites": {"Mg1": {"Vzz_1e21_V_per_m2": -0.56, "asymmetry": 0.69, "Vzz_axis": "at 50° to its shortest bond (to Se)", "isotope": "25Mg", "quadrupole_coupling_size_MHz": 2.67, "highest_NQR_line_MHz": 0.744}, "Mg2": {"Vzz_1e21_V_per_m2": -0.79, "asymmetry": 0.16, "Vzz_axis": "at 50° to its shortest bond (to Se)", "isotope": "25Mg", "quadrupole_coupling_size_MHz": 3.82, "highest_NQR_line_MHz": 1.14}, "Be1": {"Vzz_1e21_V_per_m2": -0.058, "asymmetry": 0.68, "isotope": "9Be", "quadrupole_coupling_size_MHz": 0.074, "highest_NQR_line_MHz": 0.04}, "Be2": {"Vzz_1e21_V_per_m2": -0.105, "asymmetry": 0.67, "isotope": "9Be", "quadrupole_coupling_size_MHz": 0.134, "highest_NQR_line_MHz": 0.072}, "Se1": {"Vzz_1e21_V_per_m2": -7.76, "asymmetry": 0.95}, "Se2": {"Vzz_1e21_V_per_m2": 7.31, "asymmetry": 0.86}, "Se3": {"Vzz_1e21_V_per_m2": -9.85, "asymmetry": 0.48}, "Se4": {"Vzz_1e21_V_per_m2": -6.19, "asymmetry": 0.64}}}, "structure": {"cell": {"a": 12.912, "b": 3.875, "c": 6.926, "beta": 99.02}, "sites": [["Mg", "2a", 0, 0, 0], ["Mg", "2a", 0.241, 0, 0.7266], ["Be", "2a", 0.4894, 0, 0.4793], ["Be", "2a", 0.748, 0, 0.2476], ["Se", "2a", 0.2002, 0, 0.0782], ["Se", "2a", 0.4404, 0, 0.7742], ["Se", "2a", 0.6658, 0, 0.5121], ["Se", "2a", 0.9247, 0, 0.323]], "relaxed_in": "r²SCAN", "starting_structure": "a calculated one from the Alexandria database"}, "ground_state": {"method": "r²SCAN", "program": "dft", "energy_above_hull_meV_per_atom": 60, "magnetic_order": "none"}, "notes_on_the_results": {"notes": ["Where the asymmetry is near 1, Vzz's sign and axis say little."]}, "run_times": {"this_property": ["r²SCAN single point with electric field gradients (8 atoms, 240 k-points): 12 s on 4 vCPUs (AMD EPYC)."]}}